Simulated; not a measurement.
{"material": "amorphous Sc₀.₇Si₀.₃O₁N₀.₄₃ on GaN", "family": "amorphous insulators on GaN and silicon carbide", "design": {"channel": "GaN", "host": "Sc", "guest": "Si", "share": 0.3, "nitrogen": 0.3}, "what": "one periodic stack of amorphous Sc₀.₇Si₀.₃O₁N₀.₄₃ and GaN(0001), with two interfaces", "formula": "Ga120Sc35H18N143O57Si15", "method": "Quenched from the melt with the learned potential PET-MAD, and partly relaxed in r²SCAN with the channel's inner planes held. The barriers use this stack's line-up, HSE06 edges for the channel, and dielectric-dependent PBE0 edges for the vibrating glass. The channel is two mirrored halves, whose backs are capped with hydrogen and face each other across a gap.", "check_against_measurements": {"summary": "Barriers for holes were compared with 18 photoemission values from three groups, mostly of simple oxides on GaN. A change of insulator within one group's values was 0.63 eV off, against 1.03 eV for predicting no change, but among the metal oxides alone it was hardly better than predicting no change. Barriers for electrons failed the same check (1.6 eV off, no better than no change), and oxynitrides, the interface's own dipole and the other properties are unchecked.", "properties": {"barrier for holes": {"bar": "missed, with an error in a change of 0.63 eV, where 0.5 was allowed and predicting no change gives 1.03", "least_change_taken_as_resolved": "0.65 eV"}}, "failed": {"barrier for electrons": "an error in a change of 1.63 eV, against a bar of 0.50 and 1.60 for predicting no change"}}, "known_limit": "Against 12 measured cases on GaN and SiC, ten of this method's conduction edges were within about 0.8 eV, as often high as low. MgO's was about 3 eV too low, and that of an oxide of Al and Ti 1.5 eV too high. So a change in the barrier for electrons between insulators was no better than predicting none.", "caveats": ["By our own rule, a cell is partly crystallised if its cations' strongest Bragg peak is over half a perfect crystal's. Glassy ones have 0.15 to 0.4 of it, and some lie between.", "The hybrid's gaps of these glasses can miss those of real films by about 2 eV either way. Silica's is 9.9 eV against a measured 8.9 (Afanas'ev and Stesmans, 2000), and MgO's barriers on GaN are 2.3 eV for holes and 0.1 for electrons, against a measured 1.2 and 2.8 (Supardan and colleagues, 2019)."], "quench_ps": 13.8, "partly_crystallised": false, "strongest_bragg_peak_of_the_cations": 0.209, "barriers_ev": {"electrons": 1.662, "holes": 0.034}, "r2scan_gap_at_one_k_point_ev": 1.723, "largest_force_left_ev_angstrom": 0.092, "structure_from_learned_potential": {"lattice_angstrom": [[9.567, 5.524, 0.0], [-9.567, 5.524, 0.0], [0.0, 0.0, 46.389]], "sites_fractional": [["Ga", 0.9991, 0.5022, 0.6043], ["Ga", 0.1631, 0.8324, 0.6025], ["Ga", 0.9966, 0.0001, 0.6049], ["Ga", 0.1613, 0.3323, 0.6048], ["Ga", 0.3338, 0.6607, 0.6042], ["Ga", 0.3319, 0.1665, 0.6034], ["Ga", 0.4955, 0.4934, 0.6061], ["Ga", 0.6687, 0.8444, 0.6089], ["Ga", 0.4886, 0.9931, 0.6056], ["Ga", 0.6633, 0.3262, 0.603], ["Ga", 0.8309, 0.6669, 0.6063], ["Ga", 0.8353, 0.1727, 0.6], ["N", 0.1689, 0.6664, 0.5906], ["N", 0.3292, 0.0003, 0.59], ["N", 0.1651, 0.1661, 0.5917], ["N", 0.3327, 0.4939, 0.5907], ["N", 0.4992, 0.8322, 0.5917], ["N", 0.4983, 0.3322, 0.5903], ["N", 0.6628, 0.6685, 0.595], ["N", 0.8318, 0.0016, 0.5903], ["N", 0.6568, 0.1575, 0.5898], ["N", 0.8289, 0.4989, 0.5917], ["N", 0.9935, 0.8316, 0.5905], ["N", 0.0036, 0.3407, 0.5887], ["Ga", 0.1674, 0.6663, 0.5486], ["Ga", 0.3336, 0.0002, 0.5483], ["Ga", 0.1662, 0.1666, 0.5491], ["Ga", 0.3334, 0.4989, 0.5489], ["Ga", 0.5008, 0.8337, 0.5495], ["Ga", 0.4996, 0.3335, 0.5485], ["Ga", 0.666, 0.6674, 0.5504], ["Ga", 0.8326, 0.999, 0.5486], ["Ga", 0.6644, 0.1649, 0.5482], ["Ga", 0.8331, 0.5002, 0.5491], ["Ga", 0.9988, 0.8331, 0.5487], ["Ga", 0.0015, 0.3352, 0.5476], ["N", 0.0, 0.5, 0.535], ["N", 0.1667, 0.8333, 0.535], ["N", 0.0, 0.0, 0.535], ["N", 0.1667, 0.3333, 0.535], ["N", 0.3333, 0.6667, 0.535], ["N", 0.3333, 0.1667, 0.535], ["N", 0.5, 0.5, 0.535], ["N", 0.6667, 0.8333, 0.535], ["N", 0.5, 0.0, 0.535], ["N", 0.6667, 0.3333, 0.535], ["N", 0.8333, 0.6667, 0.535], ["N", 0.8333, 0.1667, 0.535], ["Ga", 0.0, 0.5, 0.4929], ["Ga", 0.1667, 0.8333, 0.4929], ["Ga", 0.0, 0.0, 0.4929], ["Ga", 0.1667, 0.3333, 0.4929], ["Ga", 0.3333, 0.6667, 0.4929], ["Ga", 0.3333, 0.1667, 0.4929], ["Ga", 0.5, 0.5, 0.4929], ["Ga", 0.6667, 0.8333, 0.4929], ["Ga", 0.5, 0.0, 0.4929], ["Ga", 0.6667, 0.3333, 0.4929], ["Ga", 0.8333, 0.6667, 0.4929], ["Ga", 0.8333, 0.1667, 0.4929], ["N", 0.1667, 0.6667, 0.4791], ["N", 0.3333, 1.0, 0.4791], ["N", 0.1667, 0.1667, 0.4791], ["N", 0.3333, 0.5, 0.4791], ["N", 0.5, 0.8333, 0.4791], ["N", 0.5, 0.3333, 0.4791], ["N", 0.6667, 0.6667, 0.4791], ["N", 0.8333, 1.0, 0.4791], ["N", 0.6667, 0.1667, 0.4791], ["N", 0.8333, 0.5, 0.4791], ["N", 0.0, 0.8333, 0.4791], ["N", 1.0, 0.3333, 0.4791], ["Ga", 0.1667, 0.6667, 0.4369], ["Ga", 0.3333, 1.0, 0.4369], ["Ga", 0.1667, 0.1667, 0.4369], ["Ga", 0.3333, 0.5, 0.4369], ["Ga", 0.5, 0.8333, 0.4369], ["Ga", 0.5, 0.3333, 0.4369], ["Ga", 0.6667, 0.6667, 0.4369], ["Ga", 0.8333, 1.0, 0.4369], ["Ga", 0.6667, 0.1667, 0.4369], ["Ga", 0.8333, 0.5, 0.4369], ["Ga", 0.0, 0.8333, 0.4369], ["Ga", 1.0, 0.3333, 0.4369], ["N", 0.0, 0.5, 0.4231], ["N", 0.1667, 0.8333, 0.4231], ["N", 0.0, 0.0, 0.4231], ["N", 0.1667, 0.3333, 0.4231], ["N", 0.3333, 0.6667, 0.4231], ["N", 0.3333, 0.1667, 0.4231], ["N", 0.5, 0.5, 0.4231], ["N", 0.6667, 0.8333, 0.4231], ["N", 0.5, 0.0, 0.4231], ["N", 0.6667, 0.3333, 0.4231], ["N", 0.8333, 0.6667, 0.4231], ["N", 0.8333, 0.1667, 0.4231], ["Ga", 0.0, 0.5, 0.3809], ["Ga", 0.1667, 0.8333, 0.3809], ["Ga", 0.0, 0.0, 0.3809], ["Ga", 0.1667, 0.3333, 0.3809], ["Ga", 0.3333, 0.6667, 0.3809], ["Ga", 0.3333, 0.1667, 0.3809], ["Ga", 0.5, 0.5, 0.3809], ["Ga", 0.6667, 0.8333, 0.3809], ["Ga", 0.5, 0.0, 0.3809], ["Ga", 0.6667, 0.3333, 0.3809], ["Ga", 0.8333, 0.6667, 0.3809], ["Ga", 0.8333, 0.1667, 0.3809], ["N", 0.1667, 0.6667, 0.3671], ["N", 0.3333, 1.0, 0.3671], ["N", 0.1667, 0.1667, 0.3671], ["N", 0.3333, 0.5, 0.3671], ["N", 0.5, 0.8333, 0.3671], ["N", 0.5, 0.3333, 0.3671], ["N", 0.6667, 0.6667, 0.3671], ["N", 0.8333, 1.0, 0.3671], ["N", 0.6667, 0.1667, 0.3671], ["N", 0.8333, 0.5, 0.3671], ["N", 0.0, 0.8333, 0.3671], ["N", 1.0, 0.3333, 0.3671], ["H", 0.3333, 1.0, 0.3451], ["H", 0.1667, 0.1667, 0.3451], ["H", 0.3333, 0.5, 0.3451], ["H", 0.5, 0.8333, 0.3451], ["H", 0.6667, 0.6667, 0.3451], ["H", 0.6667, 0.1667, 0.3451], ["H", 0.8333, 0.5, 0.3451], ["H", 0.0, 0.8333, 0.3451], ["H", 1.0, 0.3333, 0.3451], ["Ga", 0.0051, 0.4992, 0.0002], ["Ga", 0.1682, 0.8308, 0.0001], ["Ga", 0.0065, 0.0038, 0.9991], ["Ga", 0.1708, 0.3324, 0.9976], ["Ga", 0.3387, 0.6672, 0.0023], ["Ga", 0.337, 0.1652, 0.0005], ["Ga", 0.5069, 0.5028, 0.9973], ["Ga", 0.6666, 0.8336, 0.9993], ["Ga", 0.4995, 0.9943, 0.9976], ["Ga", 0.671, 0.3401, 0.9982], ["Ga", 0.8361, 0.6694, 0.0026], ["Ga", 0.8337, 0.1647, 0.0074], ["N", 0.1694, 0.6653, 0.0141], ["N", 0.3357, 0.9974, 0.0137], ["N", 0.17, 0.1677, 0.0136], ["N", 0.3367, 0.4969, 0.0133], ["N", 0.504, 0.8354, 0.0152], ["N", 0.5031, 0.3341, 0.0131], ["N", 0.6692, 0.669, 0.0143], ["N", 0.8373, 0.9992, 0.014], ["N", 0.6663, 0.1683, 0.0117], ["N", 0.8392, 0.502, 0.0139], ["N", 0.0037, 0.8365, 0.0137], ["N", 0.003, 0.3317, 0.0138], ["Ga", 0.1674, 0.667, 0.0562], ["Ga", 0.3338, 0.9996, 0.0557], ["Ga", 0.1672, 0.167, 0.0556], ["Ga", 0.3344, 0.4991, 0.0554], ["Ga", 0.5009, 0.8341, 0.0564], ["Ga", 0.5003, 0.3341, 0.0553], ["Ga", 0.6658, 0.6665, 0.056], ["Ga", 0.8336, 0.9975, 0.0567], ["Ga", 0.6639, 0.1667, 0.0559], ["Ga", 0.8339, 0.4999, 0.056], ["Ga", 0.001, 0.8342, 0.0561], ["Ga", 0.0027, 0.335, 0.0566], ["N", 0.0, 0.5, 0.0698], ["N", 0.1667, 0.8333, 0.0698], ["N", 0.0, 0.0, 0.0698], ["N", 0.1667, 0.3333, 0.0698], ["N", 0.3333, 0.6667, 0.0698], ["N", 0.3333, 0.1667, 0.0698], ["N", 0.5, 0.5, 0.0698], ["N", 0.6667, 0.8333, 0.0698], ["N", 0.5, 0.0, 0.0698], ["N", 0.6667, 0.3333, 0.0698], ["N", 0.8333, 0.6667, 0.0698], ["N", 0.8333, 0.1667, 0.0698], ["Ga", 0.0, 0.5, 0.112], ["Ga", 0.1667, 0.8333, 0.112], ["Ga", 0.0, 0.0, 0.112], ["Ga", 0.1667, 0.3333, 0.112], ["Ga", 0.3333, 0.6667, 0.112], ["Ga", 0.3333, 0.1667, 0.112], ["Ga", 0.5, 0.5, 0.112], ["Ga", 0.6667, 0.8333, 0.112], ["Ga", 0.5, 0.0, 0.112], ["Ga", 0.6667, 0.3333, 0.112], ["Ga", 0.8333, 0.6667, 0.112], ["Ga", 0.8333, 0.1667, 0.112], ["N", 0.1667, 0.6667, 0.1258], ["N", 0.3333, 1.0, 0.1258], ["N", 0.1667, 0.1667, 0.1258], ["N", 0.3333, 0.5, 0.1258], ["N", 0.5, 0.8333, 0.1258], ["N", 0.5, 0.3333, 0.1258], ["N", 0.6667, 0.6667, 0.1258], ["N", 0.8333, 1.0, 0.1258], ["N", 0.6667, 0.1667, 0.1258], ["N", 0.8333, 0.5, 0.1258], ["N", 0.0, 0.8333, 0.1258], ["N", 1.0, 0.3333, 0.1258], ["Ga", 0.1667, 0.6667, 0.168], ["Ga", 0.3333, 1.0, 0.168], ["Ga", 0.1667, 0.1667, 0.168], ["Ga", 0.3333, 0.5, 0.168], ["Ga", 0.5, 0.8333, 0.168], ["Ga", 0.5, 0.3333, 0.168], ["Ga", 0.6667, 0.6667, 0.168], ["Ga", 0.8333, 1.0, 0.168], ["Ga", 0.6667, 0.1667, 0.168], ["Ga", 0.8333, 0.5, 0.168], ["Ga", 0.0, 0.8333, 0.168], ["Ga", 1.0, 0.3333, 0.168], ["N", 0.0, 0.5, 0.1818], ["N", 0.1667, 0.8333, 0.1818], ["N", 0.0, 0.0, 0.1818], ["N", 0.1667, 0.3333, 0.1818], ["N", 0.3333, 0.6667, 0.1818], ["N", 0.3333, 0.1667, 0.1818], ["N", 0.5, 0.5, 0.1818], ["N", 0.6667, 0.8333, 0.1818], ["N", 0.5, 0.0, 0.1818], ["N", 0.6667, 0.3333, 0.1818], ["N", 0.8333, 0.6667, 0.1818], ["N", 0.8333, 0.1667, 0.1818], ["Ga", 0.0, 0.5, 0.2239], ["Ga", 0.1667, 0.8333, 0.2239], ["Ga", 0.0, 0.0, 0.2239], ["Ga", 0.1667, 0.3333, 0.2239], ["Ga", 0.3333, 0.6667, 0.2239], ["Ga", 0.3333, 0.1667, 0.2239], ["Ga", 0.5, 0.5, 0.2239], ["Ga", 0.6667, 0.8333, 0.2239], ["Ga", 0.5, 0.0, 0.2239], ["Ga", 0.6667, 0.3333, 0.2239], ["Ga", 0.8333, 0.6667, 0.2239], ["Ga", 0.8333, 0.1667, 0.2239], ["N", 0.1667, 0.6667, 0.2377], ["N", 0.3333, 1.0, 0.2377], ["N", 0.1667, 0.1667, 0.2377], ["N", 0.3333, 0.5, 0.2377], ["N", 0.5, 0.8333, 0.2377], ["N", 0.5, 0.3333, 0.2377], ["N", 0.6667, 0.6667, 0.2377], ["N", 0.8333, 1.0, 0.2377], ["N", 0.6667, 0.1667, 0.2377], ["N", 0.8333, 0.5, 0.2377], ["N", 0.0, 0.8333, 0.2377], ["N", 1.0, 0.3333, 0.2377], ["H", 0.3333, 1.0, 0.2597], ["H", 0.1667, 0.1667, 0.2597], ["H", 0.3333, 0.5, 0.2597], ["H", 0.5, 0.8333, 0.2597], ["H", 0.6667, 0.6667, 0.2597], ["H", 0.6667, 0.1667, 0.2597], ["H", 0.8333, 0.5, 0.2597], ["H", 0.0, 0.8333, 0.2597], ["H", 1.0, 0.3333, 0.2597], ["O", 0.4044, 0.7914, 0.797], ["O", 0.2942, 0.3227, 0.6986], ["Sc", 0.5828, 0.9473, 0.7808], ["Sc", 0.2235, 0.3558, 0.8785], ["Si", 0.6669, 0.2736, 0.7064], ["O", 0.351, 0.7893, 0.6989], ["Sc", 0.2409, 0.8095, 0.781], ["O", 0.521, 0.5927, 0.7555], ["N", 0.8209, 0.1072, 0.7577], ["O", 0.9217, 0.4403, 0.9079], ["O", 0.0151, 0.4937, 0.9603], ["N", 0.0217, 0.481, 0.7495], ["Sc", 0.7493, 0.0167, 0.719], ["Sc", 0.4383, 0.257, 0.8924], ["O", 0.7538, 0.6313, 0.7229], ["N", 0.2853, 0.7376, 0.8669], ["Si", 0.7871, 0.4423, 0.893], ["N", 0.0324, 0.694, 0.7987], ["Si", 0.6859, 0.2604, 0.8205], ["N", 0.3552, 0.2929, 0.8555], ["Sc", 0.1841, 0.1664, 0.9369], ["O", 0.5058, 0.6535, 0.6983], ["O", 0.5877, 0.1387, 0.797], ["O", 0.8361, 0.1362, 0.9069], ["Sc", 0.7332, 0.8683, 0.8432], ["O", 0.6749, 0.8423, 0.8002], ["Sc", 0.3012, 0.4592, 0.6708], ["O", 0.5837, 0.8406, 0.7407], ["O", 0.4773, 0.4339, 0.6467], ["O", 0.0036, 0.0079, 0.9584], ["Si", 0.857, 0.9806, 0.6659], ["N", 0.8592, 0.8897, 0.6962], ["Sc", 0.8947, 0.7332, 0.8804], ["Sc", 0.9951, 0.6451, 0.9381], ["N", 0.5355, 0.5187, 0.9564], ["O", 0.0097, 0.5488, 0.6441], ["O", 0.0527, 0.1442, 0.8078], ["O", 0.8434, 0.3524, 0.8043], ["Sc", 0.008, 0.103, 0.7649], ["O", 0.619, 0.2867, 0.6418], ["O", 0.9816, 0.0133, 0.6438], ["Sc", 0.9439, 0.627, 0.7592], ["O", 0.1529, 0.4882, 0.6898], ["N", 0.4806, 0.9602, 0.9573], ["O", 0.0792, 0.1766, 0.8982], ["N", 0.6882, 0.8947, 0.6501], ["Sc", 0.3521, 0.5026, 0.9392], ["Si", 0.165, 0.4608, 0.759], ["O", 0.4649, 0.7649, 0.9144], ["N", 0.1558, 0.843, 0.6429], ["O", 0.8305, 0.6706, 0.9607], ["O", 0.6896, 0.3222, 0.7409], ["O", 0.3498, 0.1534, 0.6464], ["O", 0.7428, 0.1952, 0.845], ["N", 0.3037, 0.6163, 0.7449], ["O", 0.4436, 0.9772, 0.8941], ["O", 0.3497, 0.3533, 0.9115], ["Sc", 0.4754, 0.8008, 0.6663], ["O", 0.2804, 0.0747, 0.9057], ["N", 0.8603, 0.891, 0.8964], ["O", 0.8688, 0.5288, 0.863], ["O", 0.8137, 0.3348, 0.6889], ["Sc", 0.1015, 0.5709, 0.8777], ["N", 0.5959, 0.8969, 0.8649], ["O", 0.8633, 0.1208, 0.6814], ["O", 0.894, 0.0723, 0.8546], ["Si", 0.9144, 0.0612, 0.8899], ["Sc", 0.1606, 0.6352, 0.7148], ["Sc", 0.819, 0.5579, 0.819], ["Si", 0.5044, 0.8241, 0.9483], ["O", 0.4937, 0.533, 0.8227], ["O", 0.3849, 0.2735, 0.8016], ["Sc", 0.6013, 0.4545, 0.7418], ["Si", 0.3037, 0.982, 0.6571], ["Si", 0.4675, 0.6735, 0.7323], ["O", 0.1363, 0.0825, 0.7314], ["N", 0.1699, 0.3304, 0.9568], ["N", 0.6111, 0.0945, 0.7044], ["N", 0.7541, 0.5582, 0.9114], ["O", 0.3702, 0.6389, 0.6425], ["N", 0.7462, 0.5642, 0.7777], ["N", 0.5601, 0.3324, 0.6943], ["O", 0.32, 0.1344, 0.961], ["O", 0.1321, 0.7898, 0.7413], ["O", 0.843, 0.2434, 0.6357], ["Sc", 0.9553, 0.2498, 0.8288], ["O", 0.9371, 0.8806, 0.7683], ["Sc", 0.0584, 0.8937, 0.7137], ["Si", 0.4777, 0.3797, 0.8281], ["O", 0.1299, 0.9521, 0.8472], ["Sc", 0.0199, 0.3541, 0.9321], ["Sc", 0.2311, 0.8977, 0.8764], ["O", 0.8593, 0.6769, 0.6475], ["Sc", 0.4138, 0.142, 0.7761], ["N", 0.6636, 0.851, 0.9588], ["Sc", 0.0203, 0.8606, 0.8087], ["Sc", 0.3204, 0.9734, 0.9401], ["Sc", 0.842, 0.3029, 0.7613], ["Sc", 0.2163, 0.1379, 0.826], ["O", 0.1976, 0.4778, 0.7942], ["O", 0.646, 0.2871, 0.8915], ["N", 0.6262, 0.3681, 0.8297], ["N", 0.4552, 0.9759, 0.6477], ["Sc", 0.9828, 0.3542, 0.6675], ["O", 0.6949, 0.3894, 0.9594], ["O", 0.8405, 0.7465, 0.8362], ["Si", 0.5024, 0.3077, 0.6602], ["N", 0.0707, 0.7431, 0.8991], ["Si", 0.2513, 0.254, 0.73], ["Si", 0.4429, 0.8275, 0.883], ["Si", 0.0146, 0.6926, 0.6568], ["Sc", 0.6635, 0.0978, 0.8831], ["Sc", 0.7239, 0.6892, 0.6859], ["O", 0.4174, 0.9738, 0.7582], ["O", 0.2342, 0.9954, 0.7943], ["Sc", 0.3997, 0.6078, 0.7961], ["O", 0.2647, 0.9896, 0.6911], ["N", 0.1561, 0.3073, 0.7497], ["Sc", 0.4054, 0.9695, 0.7157], ["O", 0.1505, 0.8124, 0.9599], ["O", 0.0249, 0.7008, 0.6916], ["O", 0.1887, 0.4826, 0.9072], ["O", 0.0857, 0.3883, 0.8544], ["O", 0.3953, 0.2648, 0.7452], ["Sc", 0.6777, 0.1299, 0.6602], ["Si", 0.6827, 0.5204, 0.9463], ["Sc", 0.8274, 0.8529, 0.9405], ["O", 0.1444, 0.3455, 0.6437], ["O", 0.374, 0.6751, 0.9629], ["Sc", 0.7315, 0.7374, 0.7696]]}, "structure_after_r2scan": {"lattice_angstrom": [[9.567, 5.524, 0.0], [-9.567, 5.524, 0.0], [0.0, 0.0, 46.389]], "sites_fractional": [["Ga", 0.9995, 0.5014, 0.6045], ["Ga", 0.1638, 0.8327, 0.6027], ["Ga", 0.9965, 0.0001, 0.6056], ["Ga", 0.161, 0.3315, 0.6051], ["Ga", 0.334, 0.6598, 0.6047], ["Ga", 0.332, 0.1653, 0.6034], ["Ga", 0.4946, 0.4922, 0.6061], ["Ga", 0.6699, 0.8435, 0.6095], ["Ga", 0.4897, 0.9921, 0.6058], ["Ga", 0.6635, 0.326, 0.6031], ["Ga", 0.8315, 0.6661, 0.6063], ["Ga", 0.8354, 0.1722, 0.6007], ["N", 0.1694, 0.6662, 0.5908], ["N", 0.3304, 0.9997, 0.5899], ["N", 0.1653, 0.1656, 0.5919], ["N", 0.3322, 0.4932, 0.5908], ["N", 0.5, 0.831, 0.592], ["N", 0.498, 0.3312, 0.5902], ["N", 0.663, 0.667, 0.5949], ["N", 0.8323, 0.0014, 0.5906], ["N", 0.6578, 0.1577, 0.5899], ["N", 0.8296, 0.4984, 0.5916], ["N", 0.994, 0.8319, 0.5908], ["N", 0.0033, 0.34, 0.5889], ["Ga", 0.1676, 0.6663, 0.5489], ["Ga", 0.3338, 0.0002, 0.5483], ["Ga", 0.1661, 0.1666, 0.5493], ["Ga", 0.3332, 0.4989, 0.5491], ["Ga", 0.5009, 0.8335, 0.5498], ["Ga", 0.4996, 0.3335, 0.5485], ["Ga", 0.6661, 0.6673, 0.5506], ["Ga", 0.8326, 0.999, 0.549], ["Ga", 0.6645, 0.1647, 0.5484], ["Ga", 0.8332, 0.5003, 0.5491], ["Ga", 0.9987, 0.8333, 0.549], ["Ga", 0.0014, 0.3351, 0.5479], ["N", 0.0, 0.5, 0.535], ["N", 0.1667, 0.8333, 0.535], ["N", 0.0, 0.0, 0.535], ["N", 0.1667, 0.3333, 0.535], ["N", 0.3333, 0.6667, 0.535], ["N", 0.3333, 0.1667, 0.535], ["N", 0.5, 0.5, 0.535], ["N", 0.6667, 0.8333, 0.535], ["N", 0.5, 0.0, 0.535], ["N", 0.6667, 0.3333, 0.535], ["N", 0.8333, 0.6667, 0.535], ["N", 0.8333, 0.1667, 0.535], ["Ga", 0.0, 0.5, 0.4929], ["Ga", 0.1667, 0.8333, 0.4929], ["Ga", 0.0, 0.0, 0.4929], ["Ga", 0.1667, 0.3333, 0.4929], ["Ga", 0.3333, 0.6667, 0.4929], ["Ga", 0.3333, 0.1667, 0.4929], ["Ga", 0.5, 0.5, 0.4929], ["Ga", 0.6667, 0.8333, 0.4929], ["Ga", 0.5, 0.0, 0.4929], ["Ga", 0.6667, 0.3333, 0.4929], ["Ga", 0.8333, 0.6667, 0.4929], ["Ga", 0.8333, 0.1667, 0.4929], ["N", 0.1667, 0.6667, 0.4791], ["N", 0.3333, 1.0, 0.4791], ["N", 0.1667, 0.1667, 0.4791], ["N", 0.3333, 0.5, 0.4791], ["N", 0.5, 0.8333, 0.4791], ["N", 0.5, 0.3333, 0.4791], ["N", 0.6667, 0.6667, 0.4791], ["N", 0.8333, 1.0, 0.4791], ["N", 0.6667, 0.1667, 0.4791], ["N", 0.8333, 0.5, 0.4791], ["N", 0.0, 0.8333, 0.4791], ["N", 1.0, 0.3333, 0.4791], ["Ga", 0.1667, 0.6667, 0.4369], ["Ga", 0.3333, 1.0, 0.4369], ["Ga", 0.1667, 0.1667, 0.4369], ["Ga", 0.3333, 0.5, 0.4369], ["Ga", 0.5, 0.8333, 0.4369], ["Ga", 0.5, 0.3333, 0.4369], ["Ga", 0.6667, 0.6667, 0.4369], ["Ga", 0.8333, 1.0, 0.4369], ["Ga", 0.6667, 0.1667, 0.4369], ["Ga", 0.8333, 0.5, 0.4369], ["Ga", 0.0, 0.8333, 0.4369], ["Ga", 1.0, 0.3333, 0.4369], ["N", 0.0, 0.5, 0.4231], ["N", 0.1667, 0.8333, 0.4231], ["N", 0.0, 0.0, 0.4231], ["N", 0.1667, 0.3333, 0.4231], ["N", 0.3333, 0.6667, 0.4231], ["N", 0.3333, 0.1667, 0.4231], ["N", 0.5, 0.5, 0.4231], ["N", 0.6667, 0.8333, 0.4231], ["N", 0.5, 0.0, 0.4231], ["N", 0.6667, 0.3333, 0.4231], ["N", 0.8333, 0.6667, 0.4231], ["N", 0.8333, 0.1667, 0.4231], ["Ga", 0.0, 0.5, 0.3809], ["Ga", 0.1667, 0.8333, 0.3809], ["Ga", 0.0, 0.0, 0.3809], ["Ga", 0.1667, 0.3333, 0.3809], ["Ga", 0.3333, 0.6667, 0.3809], ["Ga", 0.3333, 0.1667, 0.3809], ["Ga", 0.5, 0.5, 0.3809], ["Ga", 0.6667, 0.8333, 0.3809], ["Ga", 0.5, 0.0, 0.3809], ["Ga", 0.6667, 0.3333, 0.3809], ["Ga", 0.8333, 0.6667, 0.3809], ["Ga", 0.8333, 0.1667, 0.3809], ["N", 0.1667, 0.6667, 0.3671], ["N", 0.3333, 1.0, 0.3671], ["N", 0.1667, 0.1667, 0.3671], ["N", 0.3333, 0.5, 0.3671], ["N", 0.5, 0.8333, 0.3671], ["N", 0.5, 0.3333, 0.3671], ["N", 0.6667, 0.6667, 0.3671], ["N", 0.8333, 1.0, 0.3671], ["N", 0.6667, 0.1667, 0.3671], ["N", 0.8333, 0.5, 0.3671], ["N", 0.0, 0.8333, 0.3671], ["N", 1.0, 0.3333, 0.3671], ["H", 0.3333, 1.0, 0.3451], ["H", 0.1667, 0.1667, 0.3451], ["H", 0.3333, 0.5, 0.3451], ["H", 0.5, 0.8333, 0.3451], ["H", 0.6667, 0.6667, 0.3451], ["H", 0.6667, 0.1667, 0.3451], ["H", 0.8333, 0.5, 0.3451], ["H", 0.0, 0.8333, 0.3451], ["H", 1.0, 0.3333, 0.3451], ["Ga", 0.004, 0.5013, 0.0002], ["Ga", 0.1683, 0.8327, 0.9996], ["Ga", 0.0058, 0.0051, 0.9986], ["Ga", 0.1695, 0.3343, 0.9976], ["Ga", 0.3379, 0.6686, 0.0032], ["Ga", 0.3355, 0.1666, 0.0004], ["Ga", 0.5047, 0.5042, 0.9973], ["Ga", 0.6652, 0.8347, 0.9993], ["Ga", 0.4981, 0.9959, 0.9981], ["Ga", 0.6701, 0.343, 0.9982], ["Ga", 0.8349, 0.6711, 0.0025], ["Ga", 0.8329, 0.1659, 0.0069], ["N", 0.1687, 0.6673, 0.0143], ["N", 0.3344, 0.9991, 0.0139], ["N", 0.1687, 0.1688, 0.0135], ["N", 0.3357, 0.4982, 0.0137], ["N", 0.5038, 0.8372, 0.0157], ["N", 0.502, 0.3353, 0.0131], ["N", 0.6683, 0.6701, 0.0144], ["N", 0.8369, 0.0005, 0.0139], ["N", 0.6661, 0.1708, 0.0118], ["N", 0.8382, 0.504, 0.014], ["N", 0.0034, 0.8379, 0.0135], ["N", 0.0019, 0.3335, 0.0138], ["Ga", 0.1671, 0.6674, 0.0561], ["Ga", 0.3334, 0.9997, 0.0556], ["Ga", 0.167, 0.1672, 0.0554], ["Ga", 0.3342, 0.4989, 0.0555], ["Ga", 0.5009, 0.8343, 0.0565], ["Ga", 0.5, 0.3341, 0.0552], ["Ga", 0.6657, 0.6666, 0.0559], ["Ga", 0.8337, 0.9977, 0.0564], ["Ga", 0.6639, 0.1671, 0.0557], ["Ga", 0.8338, 0.5003, 0.0559], ["Ga", 0.001, 0.8345, 0.0557], ["Ga", 0.0026, 0.3351, 0.0564], ["N", 0.0, 0.5, 0.0698], ["N", 0.1667, 0.8333, 0.0698], ["N", 0.0, 0.0, 0.0698], ["N", 0.1667, 0.3333, 0.0698], ["N", 0.3333, 0.6667, 0.0698], ["N", 0.3333, 0.1667, 0.0698], ["N", 0.5, 0.5, 0.0698], ["N", 0.6667, 0.8333, 0.0698], ["N", 0.5, 0.0, 0.0698], ["N", 0.6667, 0.3333, 0.0698], ["N", 0.8333, 0.6667, 0.0698], ["N", 0.8333, 0.1667, 0.0698], ["Ga", 0.0, 0.5, 0.112], ["Ga", 0.1667, 0.8333, 0.112], ["Ga", 0.0, 0.0, 0.112], ["Ga", 0.1667, 0.3333, 0.112], ["Ga", 0.3333, 0.6667, 0.112], ["Ga", 0.3333, 0.1667, 0.112], ["Ga", 0.5, 0.5, 0.112], ["Ga", 0.6667, 0.8333, 0.112], ["Ga", 0.5, 0.0, 0.112], ["Ga", 0.6667, 0.3333, 0.112], ["Ga", 0.8333, 0.6667, 0.112], ["Ga", 0.8333, 0.1667, 0.112], ["N", 0.1667, 0.6667, 0.1258], ["N", 0.3333, 1.0, 0.1258], ["N", 0.1667, 0.1667, 0.1258], ["N", 0.3333, 0.5, 0.1258], ["N", 0.5, 0.8333, 0.1258], ["N", 0.5, 0.3333, 0.1258], ["N", 0.6667, 0.6667, 0.1258], ["N", 0.8333, 1.0, 0.1258], ["N", 0.6667, 0.1667, 0.1258], ["N", 0.8333, 0.5, 0.1258], ["N", 0.0, 0.8333, 0.1258], ["N", 1.0, 0.3333, 0.1258], ["Ga", 0.1667, 0.6667, 0.168], ["Ga", 0.3333, 1.0, 0.168], ["Ga", 0.1667, 0.1667, 0.168], ["Ga", 0.3333, 0.5, 0.168], ["Ga", 0.5, 0.8333, 0.168], ["Ga", 0.5, 0.3333, 0.168], ["Ga", 0.6667, 0.6667, 0.168], ["Ga", 0.8333, 1.0, 0.168], ["Ga", 0.6667, 0.1667, 0.168], ["Ga", 0.8333, 0.5, 0.168], ["Ga", 0.0, 0.8333, 0.168], ["Ga", 1.0, 0.3333, 0.168], ["N", 0.0, 0.5, 0.1818], ["N", 0.1667, 0.8333, 0.1818], ["N", 0.0, 0.0, 0.1818], ["N", 0.1667, 0.3333, 0.1818], ["N", 0.3333, 0.6667, 0.1818], ["N", 0.3333, 0.1667, 0.1818], ["N", 0.5, 0.5, 0.1818], ["N", 0.6667, 0.8333, 0.1818], ["N", 0.5, 0.0, 0.1818], ["N", 0.6667, 0.3333, 0.1818], ["N", 0.8333, 0.6667, 0.1818], ["N", 0.8333, 0.1667, 0.1818], ["Ga", 0.0, 0.5, 0.2239], ["Ga", 0.1667, 0.8333, 0.2239], ["Ga", 0.0, 0.0, 0.2239], ["Ga", 0.1667, 0.3333, 0.2239], ["Ga", 0.3333, 0.6667, 0.2239], ["Ga", 0.3333, 0.1667, 0.2239], ["Ga", 0.5, 0.5, 0.2239], ["Ga", 0.6667, 0.8333, 0.2239], ["Ga", 0.5, 0.0, 0.2239], ["Ga", 0.6667, 0.3333, 0.2239], ["Ga", 0.8333, 0.6667, 0.2239], ["Ga", 0.8333, 0.1667, 0.2239], ["N", 0.1667, 0.6667, 0.2377], ["N", 0.3333, 1.0, 0.2377], ["N", 0.1667, 0.1667, 0.2377], ["N", 0.3333, 0.5, 0.2377], ["N", 0.5, 0.8333, 0.2377], ["N", 0.5, 0.3333, 0.2377], ["N", 0.6667, 0.6667, 0.2377], ["N", 0.8333, 1.0, 0.2377], ["N", 0.6667, 0.1667, 0.2377], ["N", 0.8333, 0.5, 0.2377], ["N", 0.0, 0.8333, 0.2377], ["N", 1.0, 0.3333, 0.2377], ["H", 0.3333, 1.0, 0.2597], ["H", 0.1667, 0.1667, 0.2597], ["H", 0.3333, 0.5, 0.2597], ["H", 0.5, 0.8333, 0.2597], ["H", 0.6667, 0.6667, 0.2597], ["H", 0.6667, 0.1667, 0.2597], ["H", 0.8333, 0.5, 0.2597], ["H", 0.0, 0.8333, 0.2597], ["H", 1.0, 0.3333, 0.2597], ["O", 0.3849, 0.7961, 0.7963], ["O", 0.2719, 0.3094, 0.6986], ["Sc", 0.5699, 0.9589, 0.782], ["Sc", 0.2133, 0.3653, 0.8787], ["Si", 0.6597, 0.277, 0.7065], ["O", 0.3456, 0.7799, 0.6984], ["Sc", 0.2258, 0.8212, 0.7809], ["O", 0.5412, 0.6253, 0.7576], ["N", 0.8046, 0.1131, 0.7599], ["O", 0.9156, 0.4495, 0.909], ["O", 0.0096, 0.4967, 0.9607], ["N", 0.0136, 0.4876, 0.7496], ["Sc", 0.7392, 0.0239, 0.7209], ["Sc", 0.4357, 0.2743, 0.8902], ["O", 0.7726, 0.6149, 0.7224], ["N", 0.2762, 0.7461, 0.8685], ["Si", 0.7809, 0.4495, 0.8936], ["N", 0.0226, 0.7021, 0.7988], ["Si", 0.6692, 0.2628, 0.8226], ["N", 0.3483, 0.3177, 0.8544], ["Sc", 0.1833, 0.1715, 0.9362], ["O", 0.5141, 0.6574, 0.7003], ["O", 0.5704, 0.1451, 0.7988], ["O", 0.8326, 0.1446, 0.9096], ["Sc", 0.7239, 0.8832, 0.8468], ["O", 0.655, 0.8626, 0.8058], ["Sc", 0.2953, 0.4542, 0.6714], ["O", 0.557, 0.8568, 0.7393], ["O", 0.4703, 0.4299, 0.6462], ["O", 0.0001, 0.0085, 0.9582], ["Si", 0.8566, 0.9769, 0.6669], ["N", 0.8702, 0.8853, 0.6957], ["Sc", 0.8863, 0.7398, 0.8794], ["Sc", 0.9916, 0.6507, 0.9381], ["N", 0.5302, 0.5215, 0.9567], ["O", 0.0115, 0.5479, 0.6441], ["O", 0.0411, 0.1537, 0.8094], ["O", 0.8303, 0.3555, 0.8066], ["Sc", 0.9891, 0.0983, 0.767], ["O", 0.6181, 0.2877, 0.6417], ["O", 0.9821, 0.019, 0.6442], ["Sc", 0.9267, 0.6357, 0.7565], ["O", 0.148, 0.4848, 0.6904], ["N", 0.4764, 0.9611, 0.9583], ["O", 0.0732, 0.1839, 0.899], ["N", 0.6891, 0.8898, 0.6506], ["Sc", 0.346, 0.5086, 0.9388], ["Si", 0.1512, 0.4576, 0.759], ["O", 0.4515, 0.7604, 0.9158], ["N", 0.158, 0.8442, 0.6431], ["O", 0.8272, 0.6744, 0.961], ["O", 0.6763, 0.3213, 0.7411], ["O", 0.3498, 0.1503, 0.646], ["O", 0.7259, 0.1959, 0.8468], ["N", 0.3021, 0.6079, 0.746], ["O", 0.4309, 0.978, 0.8978], ["O", 0.3434, 0.3614, 0.9113], ["Sc", 0.4771, 0.7965, 0.6668], ["O", 0.2814, 0.09, 0.9049], ["N", 0.8522, 0.8977, 0.8961], ["O", 0.8662, 0.5356, 0.8639], ["O", 0.8082, 0.3343, 0.6894], ["Sc", 0.0927, 0.5777, 0.8781], ["N", 0.5873, 0.9082, 0.8689], ["O", 0.8567, 0.1142, 0.6829], ["O", 0.8836, 0.0848, 0.8566], ["Si", 0.9084, 0.0705, 0.8913], ["Sc", 0.1544, 0.6326, 0.7149], ["Sc", 0.8288, 0.5537, 0.8185], ["Si", 0.4996, 0.8252, 0.9491], ["O", 0.5058, 0.5525, 0.8179], ["O", 0.3807, 0.2823, 0.8021], ["Sc", 0.6019, 0.468, 0.7434], ["Si", 0.3079, 0.9811, 0.6571], ["Si", 0.4694, 0.6836, 0.7333], ["O", 0.1316, 0.0783, 0.7346], ["N", 0.1658, 0.3346, 0.957], ["N", 0.6067, 0.0979, 0.7048], ["N", 0.7466, 0.5656, 0.9115], ["O", 0.3687, 0.6368, 0.643], ["N", 0.7361, 0.5498, 0.7794], ["N", 0.5534, 0.3334, 0.6937], ["O", 0.3157, 0.1371, 0.9611], ["O", 0.1251, 0.7961, 0.741], ["O", 0.8414, 0.2409, 0.6365], ["Sc", 0.9429, 0.2563, 0.8295], ["O", 0.8993, 0.8769, 0.7758], ["Sc", 0.0715, 0.9045, 0.7106], ["Si", 0.4756, 0.3953, 0.8272], ["O", 0.1195, 0.9635, 0.8486], ["Sc", 0.0129, 0.3573, 0.932], ["Sc", 0.2228, 0.9075, 0.8768], ["O", 0.862, 0.6756, 0.6474], ["Sc", 0.4003, 0.1518, 0.7751], ["N", 0.6599, 0.8524, 0.959], ["Sc", 0.0104, 0.8686, 0.8102], ["Sc", 0.3229, 0.9814, 0.9392], ["Sc", 0.831, 0.3122, 0.7625], ["Sc", 0.2085, 0.1502, 0.8259], ["O", 0.1801, 0.4757, 0.7945], ["O", 0.6403, 0.2941, 0.8935], ["N", 0.6157, 0.3738, 0.8333], ["N", 0.4579, 0.9743, 0.6477], ["Sc", 0.9789, 0.3501, 0.6685], ["O", 0.6916, 0.3946, 0.9596], ["O", 0.8195, 0.745, 0.834], ["Si", 0.4993, 0.3064, 0.6597], ["N", 0.06, 0.7536, 0.8993], ["Si", 0.2365, 0.2522, 0.7311], ["Si", 0.4314, 0.8318, 0.8853], ["Si", 0.0175, 0.6919, 0.6565], ["Sc", 0.6555, 0.1055, 0.8858], ["Sc", 0.7349, 0.6838, 0.6874], ["O", 0.4058, 0.9849, 0.759], ["O", 0.2195, 0.0061, 0.7948], ["Sc", 0.3784, 0.6142, 0.7941], ["O", 0.2744, 0.9908, 0.6913], ["N", 0.1352, 0.3008, 0.75], ["Sc", 0.4079, 0.959, 0.7173], ["O", 0.152, 0.8168, 0.9596], ["O", 0.0295, 0.7014, 0.6911], ["O", 0.1814, 0.4902, 0.908], ["O", 0.0717, 0.3946, 0.8557], ["O", 0.3886, 0.2846, 0.7459], ["Sc", 0.6753, 0.1311, 0.6607], ["Si", 0.6774, 0.5244, 0.9463], ["Sc", 0.8229, 0.8551, 0.94], ["O", 0.1409, 0.3457, 0.6438], ["O", 0.3719, 0.6768, 0.9642], ["Sc", 0.7052, 0.7178, 0.7886]]}, "definitions": "The barrier for holes is the channel's valence edge less the insulator's, and that for electrons is the insulator's conduction edge less the channel's. By our own rule, the glass's valence edge passes over one filled level for every 20 anions, which in oxides usually puts it 0.2 to 0.7 eV under the highest, and with nitrogen can put it further. Its conduction edge passes over up to as many empty levels that are spread over fewer than ten atoms.", "run_times": ["r²SCAN and HSE06 on the channel's crystal (4 atoms): 11 s on 16 vCPUs (Intel Xeon).", "melt, quench and vibrations of the glass with PET-MAD, 6 runs (112 atoms): 2,162 to 3,816 s each on 4 vCPUs (AMD EPYC).", "r²SCAN relaxation of the glass in the DFT code, 6 runs (112 atoms): 128 to 988 s each on 16 vCPUs (AMD EPYC, Intel Xeon).", "levels of the glass in the DFT code, once with HSE06 and twice with dielectric-dependent PBE0, 6 runs (112 atoms): 221 to 437 s each on 16 vCPUs (AMD EPYC).", "melt and quench of the insulator on the channel with PET-MAD, 10 runs (298 atoms): 1,197 to 2,655 s each on 16 vCPUs (AMD EPYC, Intel Xeon).", "r²SCAN relaxation of the stack in the DFT code, 10 runs (388 atoms): 313 to 947 s each on 16 vCPUs (AMD EPYC, Intel Xeon)."]}